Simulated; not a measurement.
{"formula": "CuSbS", "space_group": "Pnma", "property": "plasma frequency and Fermi velocity", "method": {"name": "r²SCAN", "program": "The DFT code and BoltzTraP2 26.3.1", "known_error": "In our tests on 28 metals, its plasma frequencies missed the measured ones by 13% in the median and were mostly too high, most of all in the magnets Fe and FeSn, at 1.7 and 2.6 times the measured."}, "notes": ["The remaining notes are on the crystal's structure and ground state.", "r²SCAN puts Cu's and Ag's filled d levels too high, so such a compound's gap is typically 0.6 to 1.1 eV too narrow, and can close."], "caution": "Some of these results are doubtful; see the notes after them.", "structure": {"cell": {"a": 11.939, "b": 3.996, "c": 5.652}, "sites": [["Cu", "4c", 0.1869, 0.25, 0.0387], ["Sb", "4c", 0.0138, 0.25, 0.3227], ["S", "4c", 0.3191, 0.25, 0.3308]], "relaxed_in": "r²SCAN", "starting_structure": "a calculated one from the Alexandria database"}, "values": {"plasma_frequency_eV": null, "rms_fermi_velocity_1e5_m_per_s": null, "resistivity_times_mean_free_path_1e-16_ohm_m2": null}, "ground_state": {"method": "r²SCAN", "program": "dft", "energy_above_hull_meV_per_atom": 39, "magnetic_order": "none"}, "notes_on_the_results": {"notes": ["BoltzTraP2 interpolated the bands from 351 irreducible k-points. The sums over the Fermi surface are at 300 K, without spin–orbit coupling. The plasma frequency is Drude's, unscreened. All electrons are taken to have one mean free path λ, which isn't calculated. Correlations that make electrons heavier are left out. The figures below failed a check, so they are only a guide, and aren't given as values.", "The plasma frequency is 0.27 eV along b, 0.20 along c and 0.15 along a, with a root mean square of 0.21. The root-mean-square velocity is 2.05 × 10⁵ m/s. On their own k-mesh, these sums have 0.009 states per eV and atom at the Fermi level.", "The resistivity times λ is 1500 × 10⁻¹⁶ Ω m² along b, 2700 along c and 4800 along a, with a harmonic mean of 2400. A product of over 999 isn't given as a value, since it is only rough, and the k-mesh's noise can make it far too low.", "With under 0.02 states per eV and atom at the Fermi level the sums are unsure, since the k-meshes may miss or misjudge such small pockets of carriers. The valence and conduction bands overlap by next to nothing, if at all, so the number of carriers depends strongly on the temperature.", "A plasma frequency under 0.2 eV may be mostly the k-mesh's noise."]}, "run_times": {"this_property": ["r²SCAN single point with band energies, 5 runs (12 atoms, 180 k-points): from 13 s (bands at 60 k-points) to 26 s (bands at 351 k-points) on 16 vCPUs (AMD EPYC), summing to 1.7 min.", "BoltzTraP2, band interpolation and Boltzmann transport, 3 runs (12 atoms, 5 bands): from 2 s (351 irreducible k-points) to 3 s (150 irreducible k-points) on 4 vCPUs (AMD EPYC), summing to 8 s.", "Together these used 27 vCPU-minutes."]}}